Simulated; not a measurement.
{"material": "amorphous Si₆₀Sr₂₄Ca₁₆ oxide", "nominal_atomic_percent": {"Ca": 6.15, "O": 61.54, "Si": 23.08, "Sr": 9.23}, "how_its_cells_were_made": "The learned potential PET-MAD-S 1.6 cooled 6 melts of about 100 atoms (starting temperature 3600 to 4100 K) at 78 to 90 K/ps, with its pressure corrected to DFT's, to 45% of their starting temperature, and then to 300 K in a few ps. VASP, in r²SCAN+rVV10 without spin, then relaxed each glass's atoms and volume at 0 K. Springs kept the hot anions from pairing. So fast a quench leaves more disorder than a real glass has, and the composition may really crystallise or unmix.", "cell": "Number 4 of 6. One cell's values scatter about the glass's.", "atoms_in_the_cell": {"Ca": 6, "O": 62, "Si": 23, "Sr": 10}, "structure": {"method": "A learned potential's quench, last relaxed in r²SCAN+rVV10 by our DFT code.", "cubic_cell_side_angstrom": 11.387, "positions_angstrom": {"Ca": [[11.12, 7.31, 6.63], [5.02, 7.48, 3.09], [9.14, 10.44, 5.8], [10.96, 9.46, 2.18], [7.48, 5.31, 1.95], [7.64, 6.42, 5.66]], "O": [[7.55, 9.56, 7.85], [0.95, 6.1, 0.77], [7.76, 6.42, 0.05], [10.91, 8.53, 0.01], [4.9, 9.53, 7.74], [5.26, 9.71, 2.13], [5.06, 3.4, 3.73], [9.03, 9.91, 10.05], [6.41, 0.11, 0.53], [7.25, 7.39, 3.23], [9.62, 3.27, 6.83], [1.24, 9.18, 3.93], [5.26, 5.75, 1.73], [5.01, 2.47, 8.04], [4.24, 3.9, 6.01], [0.64, 0.91, 7.82], [1.58, 4.6, 9.71], [0.9, 5.0, 7.13], [1.84, 0.42, 10.18], [3.67, 5.23, 11.2], [9.15, 0.19, 7.79], [2.3, 7.13, 2.79], [9.66, 5.07, 1.88], [8.78, 9.37, 2.36], [6.14, 2.37, 10.42], [3.7, 0.02, 0.77], [5.23, 5.91, 4.73], [5.22, 0.96, 2.69], [0.15, 10.08, 9.35], [9.18, 8.13, 4.85], [5.15, 1.31, 5.81], [4.08, 5.14, 8.68], [4.42, 0.55, 9.68], [9.33, 5.91, 7.14], [1.61, 0.02, 5.38], [7.17, 0.27, 9.44], [3.69, 8.47, 4.66], [10.77, 11.09, 0.4], [2.46, 10.5, 7.95], [0.26, 2.26, 5.57], [7.2, 2.78, 2.28], [9.03, 1.44, 5.09], [10.48, 4.35, 9.06], [10.85, 2.7, 1.99], [3.4, 9.66, 10.17], [11.3, 9.58, 6.25], [6.94, 4.12, 5.59], [0.55, 5.0, 3.15], [10.03, 3.8, 4.26], [2.86, 7.91, 8.37], [0.16, 6.73, 9.0], [2.83, 4.68, 2.22], [7.88, 4.11, 8.57], [7.28, 9.86, 4.49], [2.64, 2.1, 6.62], [6.13, 8.29, 9.75], [4.73, 3.16, 1.25], [10.74, 10.88, 3.98], [8.59, 1.56, 11.34], [1.67, 6.87, 5.34], [6.26, 7.27, 7.31], [3.49, 2.91, 10.09]], "Si": [[10.56, 9.93, 10.69], [3.32, 11.23, 10.61], [5.65, 2.57, 2.48], [4.26, 2.35, 6.58], [1.22, 11.13, 8.78], [1.27, 1.26, 6.36], [8.14, 8.68, 3.71], [10.02, 2.64, 5.4], [0.49, 10.27, 4.94], [1.6, 5.76, 2.14], [3.47, 9.34, 8.51], [10.58, 4.1, 2.73], [4.17, 4.69, 1.28], [7.17, 1.14, 10.84], [2.23, 7.91, 4.27], [5.5, 4.35, 4.97], [3.2, 4.5, 9.82], [0.48, 5.19, 8.64], [8.3, 10.69, 8.78], [5.15, 11.18, 1.53], [9.26, 4.49, 7.89], [4.78, 2.11, 9.58], [6.24, 8.61, 8.2]], "Sr": [[10.06, 6.18, 11.12], [7.24, 8.69, 0.47], [1.79, 4.3, 5.13], [1.77, 7.61, 10.52], [5.03, 10.56, 4.78], [6.38, 5.75, 9.6], [10.91, 2.07, 11.06], [7.42, 2.1, 7.07], [8.96, 0.99, 2.53], [3.9, 6.56, 6.74]]}}, "density": {"method": "The volume that VASP's r²SCAN+rVV10 gave after the learned potential's quench.", "known_error": "It was 4% from the measured density (root mean square) in 45 oxide glasses and dense films.", "g_per_cm3": 3.1}, "thermal_conductivity": {"method": "Calculated by the harmonic theory of Allen and Feldman, in r²SCAN+rVV10 without spin, by our plane-wave PAW DFT code. That relaxed the cell's atoms again at its volume, to 0.003 eV/Å, and found its force constants by perturbation theory, at 500 eV and Γ. They were interpolated to 4×4×4 wavevectors, with the long-ranged forces of the Born charges. A mode's diffusivity sums its couplings to the others by the heat flux, and we gave that sum's delta function a Gaussian's standard deviation of 1.2 meV, which is four spacings of the lower half of the modes. The modes have Bose–Einstein statistics, and the structure is frozen at every temperature. Anharmonicity, the long free paths of sound waves, any electrons' heat and a film's interfaces are left out.", "known_error": "It usually reads low, and it failed its check on films. For about 55 bulk oxide glasses at room temperature, it gave a median 0.8 of the measured value, and 0.65 to 1.1 for eight in ten. About a quarter of those were measured as diffusivities, which we multiplied by our own heat capacities. For 19 oxide and nitride films the median was 0.8 too, but that range was 0.5 to 1.6, and it predicted the changes between one laboratory's films no better than assuming none. In–Zn and In–Ga–Zn oxides read 0.45 to 0.75, and no oxide of Hf or Zr could be checked. Other temperatures are nearly unchecked, and the cold values can be much lower still, as Si₃N₄'s was at 100 K.", "at_300_k_w_per_m_k": 0.685, "along_x_y_and_z_at_300_k_w_per_m_k": [0.724, 0.619, 0.711], "by_temperature_w_per_m_k": {"100 K": 0.387, "150 K": 0.509, "200 K": 0.589, "250 K": 0.644, "300 K": 0.685, "400 K": 0.74, "500 K": 0.775, "600 K": 0.797}}, "dielectric_response": {"method": "Perturbation theory in r²SCAN+rVV10 by our DFT code, on a shifted 2×2×2 mesh, with the ions' part from the harmonic modes at Γ. One soft mode can dominate that part in a cell.", "known_error": "These weren't themselves checked against measurements. In 356 oxide cells both constants were a median 2% above those of a method in VASP, whose static constant erred by about 25% against measured oxides. That one was 1.6 to 1.8 times too high for five of nine films with much La or Zr, and only 0.4 to 0.6 of the four highest measured constants, those of Nb₂O₅, SrTa₂O₆, LaLuO₃ and a bismuth borate.", "electronic_dielectric_constant": 2.57, "static_dielectric_constant": 8.66, "mean_born_charges_e": {"Ca": 2.28, "O": -1.75, "Si": 3.07, "Sr": 2.42}}, "run_times": ["r²SCAN+rVV10 relaxation, perturbation theory with a field and Allen–Feldman sums in our DFT code (101 atoms): 590 s on 16 vCPUs (AMD EPYC)."]}